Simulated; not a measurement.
{"formula": "Ti2CoGa3", "space_group": "P6_3/mmc", "property": "relaxed structure and formation energy", "method": {"name": "r²SCAN", "program": "dft", "known_error": "On magnetic metals in our tests, it missed measured formation enthalpies by 0.08 eV per atom and volumes by 2% on average. Its competing phases and elements may have used any of our builds. Put on one zero, their energies agreed within 0.13 meV per atom in nine of ten, but about one magnetic run in fifty ended in another state."}, "notes": ["A learned potential took the relaxation's first steps, and DFT finished it. No distortion of lower symmetry was looked for, except any that an order of spins or orbitals brings, so the crystal may be unstable against one.", "The hull is built from a list of measured and predicted phases of these elements, in the same method. Most of those were relaxed by a learned potential and then loosely by DFT, which in a few left the potential's cell as it was.", "In our tests the cohesive energies of 22 transition metals missed by 0.4 eV per atom on average, and a compound carries its elements' errors in proportion.", "The states at the Fermi level are averaged over about 0.1 eV.", "The formation energy is relative to ω-Ti (lower in r²SCAN than its usual form), ferromagnetic fcc Co (lower in r²SCAN than its usual form) and α-Ga.", "Our list of phases has no other structure of this formula, so none was compared.", "r²SCAN puts the magnetic metals Cr, Fe and Co too low in energy beside many of their compounds, so one that has been made can seem unstable, most of all where that element is among its competing phases. In our tests, the formation energies of CoSb, Co₂P, Zr₂Co, HfCo₂, FeGe, FeSi and Cr₃Si lay about 0.1 to 0.2 eV per atom above measured ones, but those of Pt's alloys with Cr or Fe (CrPt₃, FePt, FePt₃ and Fe₃Pt) lay about as far below.", "r²SCAN can give a metal moments that are too large, or that the real one lacks, and can choose the wrong order."], "structure": {"cell": {"a": 5.041, "c": 7.834}, "sites": [["Ti", "4f", "1/3", "2/3", 0.0626], ["Co", "2a", 0, 0, 0], ["Ga", "6h", 0.8314, 0.6628, 0.25]], "relaxed_in": "r²SCAN", "before_relaxation": {"source": "a calculated one from the Alexandria database", "space_group": "P6_3/mmc", "cell": {"a": 5.077, "c": 7.867}, "sites": [["Ti", "4f", "1/3", "2/3", 0.0606], ["Co", "2a", 0, 0, 0], ["Ga", "6h", 0.8315, 0.663, 0.25]]}}, "values": {"formation_energy_eV_per_atom": -0.449, "energy_above_hull_meV_per_atom": 52, "cohesive_energy_eV_per_atom": 4.22, "band_gap_eV": 0.0, "states_at_fermi_level_per_eV_per_atom": 0.39, "unenhanced_sommerfeld_coefficient_mJ_per_K2_per_mol_of_atoms": 0.93, "density_g_per_cm3": 7.01, "volume_Å3_per_atom": 14.36, "magnetic_order": "ferromagnetic", "kind_of_order_is_decided_in_this_method": true, "net_moment_μB_per_formula_unit": 2.73, "dimensions_of_bonding": 3, "is_polar": false, "nearest_neighbours_Å": {"Co–Ga": 2.45, "Ti–Ga": 2.84}, "neighbours": {"Ti": "9 Ga (3 at 2.84 and 6 at 2.92 Å), 4 Ti (1 at 2.94 and 3 at 3.07 Å) and 3 Co at 2.95 Å", "Co": "6 Ga at 2.45 Å and 6 Ti at 2.95 Å [icosahedron]", "Ga": "2 Co at 2.45 Å, 4 Ga (2 at 2.49 and 2 at 2.55 Å) and 6 Ti (2 at 2.84 and 4 at 2.92 Å) [icosahedron]"}, "shortest_distances_of_other_pairs_Å": {"Co–Co": 3.92}, "lowest_mixture_of_other_formulas": [{"formula": "Ti2Ga3", "space_group": "P4/m", "share_of_atoms": 0.417, "formation_energy_eV_per_atom": -0.507, "structure_is_from": "the Materials Project"}, {"formula": "Co2TiGa", "space_group": "Fm-3m", "share_of_atoms": 0.333, "formation_energy_eV_per_atom": -0.509, "structure_is_from": "the Materials Project"}, {"formula": "TiGa2", "space_group": "I4_1/amd", "share_of_atoms": 0.25, "formation_energy_eV_per_atom": -0.483, "structure_is_from": "the Materials Project"}], "energy_above_that_mixture_meV_per_atom": 52}, "run_times": {"relaxation_and_ground_state": ["The learned potential PET-OMat, first guess at the structure, which DFT may not use (12 atoms): 11 s on 4 vCPUs (Intel Xeon).", "r²SCAN single point, 7 runs (12 atoms): from 10 s (75 k-points, spin-polarised) to 44 s (320 k-points, spin-polarised, light settings) on 4 vCPUs (AMD EPYC), summing to 2.8 min.", "r²SCAN single point, 7 runs (spin-polarised): from 12 s (12 atoms, 700 k-points) to 42 s (48 atoms, 80 k-points, light settings) on 16 vCPUs, summing to 2.3 min.", "r²SCAN relaxation, 3 runs (spin-polarised): from 12 s (12 atoms, 320 k-points, 6 steps) to 24 s (24 atoms, 120 k-points, 4 steps) on 16 vCPUs (AMD EPYC), summing to 52 s.", "r²SCAN single point (12 atoms, 320 k-points, spin-polarised, light settings): 43 s on 4 vCPUs (AMD EPYC).", "r²SCAN single point with band energies (12 atoms, 700 k-points, bands at 129 k-points, spin-polarised): 17 s on 16 vCPUs (AMD EPYC).", "Together these used 70 vCPU-minutes."]}}